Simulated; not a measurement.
{"formula": "Pb2UTeO8", "space_group": "P2_1/c", "property": "surface energy and band edges", "of": {"face": "(0 1 0)", "termination": "O, with Pb at 0.81 Å beneath it as cut"}, "method": {"name": "r²SCAN on a slab, with HSE06 for the band edges that are marked so", "program": "dft", "known_error": "In our tests on ten faces, ionisation energies were on average 0.4 eV off in HSE06 and 0.8 in r²SCAN, and up to 1.1 and 1.7 too low (MgO), and seven faces' affinities 0.3 and 0.4 eV off on average, and up to 0.9 and 1.2; the surface energy is untested."}, "notes": ["The cut isn't flat, but goes round some atoms.", "The cut breaks 8.7 Pb–O (2.57 to 2.67 Å) and 4.4 Te–O (1.95 Å) bonds per nm², for the two new faces together.", "The slab is bare and stoichiometric. A learned potential (PET-OMat) chose its cut and starting positions, from which r²SCAN relaxed it, with its middle held. A reconstruction may have been missed.", "The remaining notes are on the crystal's structure and ground state.", "Where empty 5f levels set the gap, that in r²SCAN can be far narrower than a hybrid functional's, and we haven't tested it against measurement.", "With spin–orbit coupling a gap in r²SCAN is usually too narrow, so it needn't be nearer the real one than the gap without."], "values": {"surface_energy_J_per_m2": 0.81, "ionisation_energy_eV": 6.6, "electron_affinity_eV": 4.56, "ionisation_energy_hse06_eV": 7.14, "electron_affinity_hse06_eV": 3.65, "gap_at_face_eV": 2.04, "tensile_surface_stress_averaged_over_directions_N_per_m": -0.3, "outer_atoms_move_out_from_slab_middle_A": {"O": -0.36}}, "structure": {"cell": {"a": 5.769, "b": 7.809, "c": 7.965, "beta": 90.81}, "sites": [["Pb", "4e", 0.4951, 0.1657, 0.6856], ["U", "2a", 0, 0, 0], ["Te", "2c", 0, 0, 0.5], ["O", "4e", 0.1097, 0.0274, 0.7317], ["O", "4e", 0.1296, 0.7304, 0.9961], ["O", "4e", 0.2949, 0.0662, 0.0659], ["O", "4e", 0.297, 0.0826, 0.4344]], "relaxed_in": "r²SCAN", "starting_structure": "a measured one from the Crystallography Open Database", "slab": {"atoms": 72, "thickness_A": 23.4, "surface_cell": {"a": 5.77, "b": 7.96, "gamma": 89.2}}}, "ground_state": {"method": "r²SCAN", "program": "dft", "energy_above_hull_meV_per_atom": 0, "magnetic_order": "none"}, "notes_on_the_results": {"notes": ["The band edges in HSE06 rest on its gap for the crystal, of 3.49 eV. Spin–orbit coupling, which is left out, may narrow this gap, as it does those of UO₃'s forms by 0.4 to 1.0 eV (Wei et al., 2025). Without it, HSE06's gaps for four of those are 0.3 to 1.3 eV wider than the measured ones. A uranyl group also absorbs light from about 2.5 eV (Skrodzki et al., 2018, Sci. Rep. 8, 11629), by an excitation within the group, which a band gap leaves out.", "The values leave out spin–orbit coupling, which takes the crystal's gap from 2.04 to 1.88 eV, and can move both band edges.", "Another cut of this face gives 0.69 J/m²."]}, "run_times": {"this_property": ["The learned potential PET-OMat, first guess at the structure, which DFT may not use (24 atoms): 8 s on 4 vCPUs (Intel Xeon).", "The learned potential PET-OMat, screening and relaxations of candidate slabs, 3 runs (at most 128 atoms): from 1.9 min (1 face) to 7.2 min (14 faces) on 16 vCPUs (Intel Xeon), summing to 11 min.", "r²SCAN relaxation in a fixed cell, 8 runs (9 k-points, cell with vacuum): from 23 s (48 atoms, 8 steps) to 1.8 min (72 atoms, 6 steps) on 16 vCPUs, summing to 8.5 min.", "r²SCAN single point, 8 runs (cell with vacuum): from 28 s to 64 s (both of those: 72 atoms, 12 k-points) on 16 vCPUs, summing to 5.4 min.", "r²SCAN single point, 7 runs: from 30 s (24 atoms, 45 k-points) to 61 s (48 atoms, 6 k-points, cell with vacuum) on 4 vCPUs (Intel Xeon), summing to 5.7 min.", "r²SCAN single point with band energies, 4 runs (72 atoms, cell with vacuum): from 32 s (9 k-points, bands at 16 k-points) to 3.8 min (12 k-points, bands at 29 k-points) on 16 vCPUs, summing to 8.6 min.", "r²SCAN single point with band energies, 2 runs (24 atoms, bands at 1 k-point): 24 s (24 k-points) and 27 s (36 k-points) on 4 vCPUs (Intel Xeon).", "HSE06 single point with band energies (24 atoms, 36 k-points, bands at 1 k-point): 1.7 min on 16 vCPUs (AMD EPYC).", "HSE06 single point, 4 runs (48 atoms, cell with vacuum): from 19 min to 27 min (both of those: 6 k-points) on 16 vCPUs (Intel Xeon), summing to 93 min.", "Together these used 35 vCPU-hours.", "These runs were for 4 cuts of its faces together."]}}